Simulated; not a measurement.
{"formula": "TmAcWO6", "space_group": "P312", "property": "point defect", "of": {"defect": "Tm on Ac's site"}, "method": {"name": "HSE06 supercell at one k-point, with the atoms held where r²SCAN left them after a search in PBEsol, and corrected for its size, with the 4f electrons of Tm held in the core, as many as Tm³⁺ has", "program": "VASP 6.6.1, with our DFT code for the band gap and the permittivities, and pydefect 0.10.1 for the correction", "known_error": "This sort of defect wasn't checked systematically, but donors' levels deeper than 0.1 eV were 0.3 eV from measured ones on average, and anion vacancies' 0.5 eV; any level at which the 4f shell of Tm gains or loses an electron is missing, and so is any charge that needs one; it binds localised holes less deeply than our study in r²SCAN, by up to 2 eV in the widest gaps."}, "notes": ["Charges from +4 to −2 were calculated, in a supercell of 54 atoms whose images lie 9.5 Å apart. There, at one mean-value k-point, away from Γ, VASP relaxed 20 defect structures with PBEsol, and then, with r²SCAN, the best at each charge that the defect held. A relaxation stops, often at its first step in the second functional, once it is predicted to gain under 4 meV more in the first or 8 meV in the second, and that gain is counted. One that runs out of steps may have up to 50 meV left. The size correction (after Kumagai and Oba) uses a static permittivity of 22 to 23 by axis.", "An electron that might trap itself beside it wasn't sought. This Tm has no valence electron left to give once the defect's charge is 0, so at +2 the further holes are on the host's atoms. Only the nearest neighbours are listed, so longer bonds may be left out.", "In such a compound of W, HSE06's gap may be too wide as well as too narrow, and the levels' depths err with it.", "The remaining notes are on the crystal's structure and ground state.", "Tm is calculated as trivalent, with its 4f electrons held in the core, so their moment and levels are left out. Its PAW file is pslibrary's, regenerated with an added f projector that was set by agreement with VASP.", "Tm's empty 4f level may really lie below the conduction band, and narrow the gap.", "The gap in r²SCAN is usually too narrow, unless a real 4f level lies inside it.", "With spin–orbit coupling a gap in r²SCAN is usually too narrow, so it needn't be nearer the real one than the gap without.", "The ground state's values with spin–orbit coupling are our DFT code's without it, plus the changes that VASP finds in r²SCAN, since our DFT code can't add it with our PAW files that hold 4f electrons in the core."], "caution": "Some of these results are doubtful; see the notes after them.", "values": {"host_band_gap_eV": 4.68, "stable_charges": null, "transition_levels": [{"charges": "+3/+2", "above_valence_band_eV": null, "below_conduction_band_eV": null}, {"charges": "+2/+1", "above_valence_band_eV": null, "below_conduction_band_eV": null}, {"charges": "+1/0", "above_valence_band_eV": 0.92, "below_conduction_band_eV": 3.76}]}, "structure": {"cell": {"a": 5.498, "c": 5.224}, "sites": [["Tm", "1a", 0, 0, 0], ["Ac", "1d", "1/3", "2/3", 0.5], ["W", "1e", "2/3", "1/3", 0], ["O", "6l", 0.3692, 0.0546, 0.7906]], "relaxed_in": "r²SCAN", "starting_structure": "a calculated one from the Alexandria database"}, "ground_state": {"method": "r²SCAN", "program": "our DFT code", "energy_above_hull_meV_per_atom": 65, "magnetic_order_without_4f_moments": "none"}, "notes_on_the_results": {"notes": ["VASP then ran HSE06 on four of the defect's structures and on the perfect cell, with the atoms held. Those are the states that were stable in r²SCAN or might become so, and the hybrid hasn't tested any other charge. The valence-band top is the perfect cell's highest level, moved by r²SCAN's step from its k-point to the true top, and the gap of 4.7 eV is HSE06's by our DFT code. These values leave out spin–orbit coupling, which narrows the ground state's gap by 0.13 eV. The 4f electrons of Tm are held in the core, so any band edge, level or trapping that they would bring is left out.", "The study in r²SCAN has these doubts. The closed shell at a charge of +2 came out unstable beside a stable open one, from whose structure it wasn't started. So a lower form or spin of it may have been missed, and its energy and levels aren't settled. By this method a hole also traps itself in the perfect crystal, by 0.78 eV, so no more than the rest of its depth binds it to the defect. The hybrid ran only on its structures, so a level beside a charge of +2 isn't settled here either.", "As the Fermi level rises through the gap, the defect's charge seems to go from +3 to +2, then +1, then 0. (+3/+2) isn't settled, and came out 0.79 eV above the valence-band top and 3.88 eV below the conduction-band bottom. (+2/+1) isn't settled, and came out 0.91 eV above the valence-band top and 3.77 eV below the conduction-band bottom. (+1/0) lies 0.92 eV above the valence-band top and 3.76 eV below the conduction-band bottom. No negative state was found to be stable in the gap.", "Counting from the valence-band top, the study from r²SCAN's energies, in the same gap, has (+3/+1) unsettled at 0.63 eV; (+1/0) at 1.10 eV. That study's energy at a charge of +1 isn't plain r²SCAN's, whose self-interaction tends to spread a carrier. The trapped hole's energy is taken from its orbital, as calculated in the same structure without that carrier. Not all of that study's levels are settled.", "At a charge of 0, it has 6 O at 2.35 to 2.43 Å, where Ac had 6 O at 2.54 Å. At a charge of +1, with one unpaired electron and 81% of the atoms' spin on one O, it has 6 O at 2.22 to 2.53 Å, where Ac had 6 O at 2.54 Å. At a charge of +2, it has 6 O at 2.18 to 2.52 Å, where Ac had 6 O at 2.54 Å, and lies 0.3 Å off the site, and 2 O atoms have moved 0.7 Å off their sites, and two O have formed a bond of 1.50 Å. At a charge of +3, with one unpaired electron and 91% of the atoms' spin on two O, it has 6 O at 2.13 to 2.57 Å, where Ac had 6 O at 2.54 Å, and lies 0.4 Å off the site, and one O atom has moved 0.9 Å towards the defect's site, and two O have formed a bond of 1.35 Å.", "At a charge of +3, HSE06 leaves a force of 1.5 eV/Å, net of any in the perfect cell, on an atom, so that state might gain up to some tenths of an eV by relaxing. With self-interaction taken out, the study in r²SCAN traps a hole 1.10 eV from the valence-band top, at a charge of +1. Methods can differ by half an eV or more on such a carrier, even on one structure.", "The remaining notes are on the crystal's structure and ground state.", "The ground state's band edges weren't searched for again with spin–orbit coupling, so its gap with that may be too wide."]}, "run_times": {"this_property": ["Our DFT code, r²SCAN single point (9 atoms, 81 k-points): 8 s on 4 vCPUs (Intel Xeon).", "Our DFT code, HSE06 single point with band energies (9 atoms, 4×4×4 k-mesh, bands at 1 k-point): 1.9 min on 16 vCPUs (Intel Xeon).", "Our DFT code, r²SCAN single point with band energies (9 atoms, 150 k-points, bands at 4 k-points): 15 s on 4 vCPUs (Intel Xeon).", "Our DFT code, r²SCAN DFPT Γ-point phonons, permittivity and Born charges with their ground state (9 atoms, 81 k-points, 160-point k-mesh for the field's response in a reduced basis, 432-point k-mesh for the sum of the electric susceptibility): 3.6 min on 16 vCPUs (Intel Xeon).", "pydefect, finite-size charge corrections, 26 runs: 2 to 3 s each on 4 vCPUs, summing to 69 s.", "Its runs, timed or not, include those on the perfect crystal, and the semilocal search for the defect's structures."]}}